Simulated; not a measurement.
{"formula": "LiInS2", "space_group": "Pna2_1", "property": "the gap and the moments in a hybrid functional", "method": {"name": "a hybrid functional, starting from the crystal as relaxed in r²SCAN", "program": "dft", "settings": {"hybrid": "B3LYP"}, "run_in": "B3LYP", "as_run": ["The DFT code calculated the crystal as relaxed in r²SCAN, with no atom moved, in B3LYP, which has 20% exact exchange at every range, with parameters fitted to molecules."], "in_general": "Bands and any moments are made self-consistent in the hybrid from the ground state's magnetic order, with atoms held and without spin–orbit coupling. The less a crystal screens, the more exact exchange it needs. In our tests against 125 nonmagnetic solids' measured gaps, HSE06 was mostly nearer where PBE0 gave under 5 eV, which averaged 0.5 too wide. PBE0 was nearer above. Beyond 6.5 eV both fell short. The DFT code gives the levels and the moments, and our own scripts find the band edges among them."}, "notes": ["The DFT code calculated the crystal as relaxed in r²SCAN, with no atom moved, in B3LYP, which has 20% exact exchange at every range, with parameters fitted to molecules."], "values": {"band_gap_by_B3LYP_in_eV": 3.61}, "structure": {"cell": {"a": 6.934, "b": 8.095, "c": 6.527}, "sites": [["Li", "4a", 0.0852, 0.1242, 0], ["In", "4a", 0.0812, 0.6256, 0.0019], ["S", "4a", 0.081, 0.6279, 0.3818], ["S", "4a", 0.083, 0.1231, 0.3751]], "relaxed_in": "r²SCAN", "starting_structure": "a measured one from the Crystallography Open Database"}, "notes_on_the_results": {"notes": ["Band gap (B3LYP): 3.61 eV, direct, at Γ. r²SCAN's own gap is 2.76 eV, and direct."]}, "run_times": {"this_calculation": ["B3LYP single point with band energies (16 atoms, 36 k-points, bands at 4 k-points): 49 s on 16 vCPUs (AMD EPYC)."]}}